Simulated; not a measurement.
{"formula": "Zr2Te4O11Cl2", "space_group": "P-1", "property": "band gap under pressure", "method": {"name": "r²SCAN+rVV10, from cells of slightly less and more volume with the shape and atoms relaxed, at 0 K", "program": "dft", "known_error": "In our tests of r²SCAN on nine mostly stiff crystals without moments, the gap's dE/d ln V was on average 1.0 eV from the measured one and its dE/dP 7 meV per GPa, though a soft crystal's error per GPa can be many times that."}, "notes": ["Its molecules, chains or layers are only weakly bound to one another, so the modulus, and any slope per GPa, is rough.", "The slopes leave out spin–orbit coupling, which can change them.", "The remaining notes are on the crystal's structure and ground state.", "The gap in r²SCAN+rVV10 is typically 20 to 30% too narrow, by our tests."], "caution": "Some of these results are doubtful; see the notes after them.", "values": {"gap_slope_with_pressure_meV_per_GPa": -24.6, "gap_slope_with_log_volume_eV": 0.77, "least_direct_gap_slope_with_log_volume_eV": 1.13, "hydrostatic_bulk_modulus_GPa": 31.3}, "structure": {"cell": {"a": 7.81, "b": 9.304, "c": 10.255, "alpha": 110.14, "beta": 107.62, "gamma": 98.93}, "sites": [["Zr", "2i", 0.1136, 0.3889, 0.3808], ["Zr", "2i", 0.3753, 0.1099, 0.1091], ["Te", "2i", 0.0148, 0.2705, 1.0014], ["Te", "2i", 0.2194, 0.0282, 0.7363], ["Te", "2i", 0.2554, 0.5006, 0.7919], ["Te", "2i", 0.483, 0.771, 0.4692], ["Cl", "2i", 0.1031, 0.8816, 0.3716], ["Cl", "2i", 0.3672, 0.6078, 0.1083], ["O", "2i", 0.0704, 0.8272, 0.6773], ["O", "2i", 0.0691, 0.6055, 0.8316], ["O", "2i", 0.1089, 0.4905, 0.6], ["O", "2i", 0.1765, 0.1381, 0.9173], ["O", "2i", 0.1728, 0.9114, 0.0553], ["O", "2i", 0.1836, 0.2597, 0.1773], ["O", "2i", 0.2917, 0.5907, 0.4141], ["O", "2i", 0.3242, 0.3256, 0.5122], ["O", "2i", 0.415, 0.0116, 0.8923], ["O", "2i", 0.4419, 0.6762, 0.837], ["O", "2i", 0.4889, 0.1333, 0.3302]], "relaxed_in": "r²SCAN+rVV10", "starting_structure": "a measured one from the Crystallography Open Database"}, "ground_state": {"method": "r²SCAN+rVV10", "program": "dft", "energy_above_hull_meV_per_atom": 0, "band_gap_eV": 3.47, "band_gap_with_spin_orbit_eV": 3.43, "magnetic_order": "none"}, "notes_on_the_results": {"notes": ["With 2% less and more volume (steps of 0.02 in ln V), and the shape and atoms relaxed, the pressure changes by +0.70 and −0.55 GPa, which is a bulk modulus of 31.3 GPa. Each 1% of volume changes a by 0.13%, b by 0.69% and c by 0.46%, and the angles too.", "The r²SCAN+rVV10 gap changes by −14 meV when squeezed and by +17 meV when stretched, so dE/d ln V is 0.77 eV and dE/dP is −24.6 meV per GPa.", "The least direct gap changes by −22 meV when squeezed and by +23 meV when stretched, so its dE/d ln V is 1.13 eV and its dE/dP is −36.0 meV per GPa.", "A slope of under 1 eV in the volume is within the method's error, so even its sign is unsure."]}, "run_times": {"this_property": ["r²SCAN+rVV10 relaxation in a fixed cell, 11 runs (38 atoms, 80 k-points): from 71 s (1 step) to 5.0 min (7 steps) on 16 vCPUs, summing to 32 min.", "r²SCAN+rVV10 single point with band energies, 3 runs (38 atoms, 18 k-points, bands at 66 k-points): 44 to 63 s each on 16 vCPUs (Intel Xeon), summing to 2.7 min.", "Together these used 9.2 vCPU-hours."]}}